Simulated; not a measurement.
{"formula": "Mg3ZnO4", "space_group": "R-3m", "property": "refractive index and optical absorption", "method": {"name": "r²SCAN by independent particles, moved to HSE06's gap, without excitons, local fields, phonons or spin–orbit coupling", "program": "dft", "known_error": "In our tests on 54 crystals with direct gaps over 1.2 eV, it missed the refractive index measured below the gap by 3% on average, while Abbe numbers were about a quarter too high, and absorption near the edge was often only half the measured."}, "notes": ["The remaining notes are on the crystal's structure and ground state.", "The gap in r²SCAN is typically 20 to 30% too narrow, by our tests."], "structure": {"cell": {"a": 2.987, "c": 29.208}, "sites": [["Mg", "3a", 0, 0, 0], ["Mg", "6c", 0, 0, 0.2503], ["Zn", "3b", 0, 0, 0.5], ["O", "6c", 0, 0, 0.1237], ["O", "6c", 0, 0, 0.3748]], "relaxed_in": "r²SCAN", "starting_structure": "a calculated one from the Materials Project"}, "values": {"refractive_index_at_long_wavelengths": 1.77, "electronic_permittivity": 3.12, "refractive_index_at_589_nm": 1.79, "refractive_index_at_589_nm_by_polarisation": {"across c": 1.78, "along c": 1.79}, "birefringence_at_long_wavelengths": 0.003, "birefringence_at_589_nm": 0.003, "abbe_number": 56, "onset_of_direct_absorption_at_1_per_μm_eV": 5.66, "onset_above_band_gap_eV": 0.47, "onset_of_direct_absorption_at_10_per_μm_eV": 6.16, "direct_absorption_at_589_nm_per_μm": 0, "efficiency_of_an_ideal_solar_cell_0.5_μm_thick_by_direct_absorption_percent": 0.0}, "ground_state": {"method": "r²SCAN", "program": "dft", "energy_above_hull_meV_per_atom": 26, "magnetic_order": "none"}, "notes_on_the_results": {"notes": ["Every transition is moved up by 1.09 eV, which makes the least direct gap 5.23 eV, as in HSE06. The band gap in HSE06 is 5.19 eV, and without phonons nothing is absorbed between the two.", "The transition across r²SCAN's least direct gap, at Γ, is forbidden or nearly so: its Kane energy 2|p|²/m is under 0.01 eV. The first transition at that point whose mean Kane energy is 1 eV or more lies 0.45 eV higher.", "Direct absorption that is under 1 per μm, but can still matter in a thick piece, begins at the least direct gap of 5.23 eV.", "The polarisations' onsets lie close together: their spread, from where one reaches 1 per μm to where all do, is 0.03 eV.", "The onsets share the error of HSE06's gap. In our tests on crystals other than halides to which it gave 4 to 6 eV, HSE06 missed 14 measured band gaps by 0.4 eV on average, nearly always too narrow, and 28 edges of absorption by as much, either way."]}, "run_times": {"this_property": ["HSE06 single point with band energies (8 atoms, 100 k-points, bands at 2 k-points): 7 s on 16 vCPUs (AMD EPYC).", "r²SCAN single point with independent-particle optics, 2 runs (8 atoms, 256 k-points): 6 s (1 k-point for the optics, 13 empty bands) and 6.2 min (20 empty bands) on 4 vCPUs (AMD EPYC).", "Together these used 27 vCPU-minutes."]}}